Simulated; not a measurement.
{"film": "amorphous GeSe", "guest": "Mn", "charge": "0", "method": "Plane-wave PAW DFT in our DFT code, at Γ, in fixed periodic cells with one added atom of the guest. Many starts were proposed by a learned potential, and r²SCAN found every structure here, with a cutoff of 330 eV, coarse grids and a held total spin. Energies are single points at those structures, with a free spin and the program's search for lower electronic states, in r²SCAN, r²SCAN+rVV10 and PBEsol at 570 eV, and in HSE06 and DD-PBE0 at 510 eV. (The cutoffs are smooth, and the program's warnings quote their upper ends, 10% higher.) Another method may prefer another site, spin or path than r²SCAN's. DD-PBE0 is PBE0 with 1/ε∞ of exact exchange, here 0.11. A full shell with a wide gap was tested for a magnetic state only in r²SCAN. There is no spin–orbit coupling, and no thermal or zero-point term. A cell's highest filled and lowest empty Kohn–Sham levels are given where they lie at the guest, shifted for its images, which can put them outside the gap.", "cells": "The film is modelled by 6 periodic cells, with no surface, which were chosen from 10 for a low energy and a wide gap. First a learned NEP potential quenched them from the melt at a median rate of about 0.5 K/ps under 0.3 GPa, and the learned PET-MAD-S 1.6 annealed those. r²SCAN, in an earlier build of our DFT code, then aged each by keeping whichever of over 100 local disturbances lowered it, and r²SCAN+rVV10 relaxed it to zero stress. This record uses 2 of them.", "check_against_measurements": "This film and charge haven't been checked. In the method's main check, which it missed, singly charged ions' barriers in SiO₂ and As₂Se₃ were about a quarter too low. Six looser comparisons were from 56% too low to 31% too high, and four disputed or doubtful measurements were missed by factors of 2 to 9.", "known_errors": "Cells' barriers scatter by a median 21% of their mean. A missed chain leaves a barrier too high, and a missed site too low. Searched twice as hard from another seed, 11 barriers under 2.8 eV moved by a mean of 7% (37% at worst). Higher ones are usually too high: 11 moved by a mean of 12% (39% at worst), mostly downwards. The RPA, at r²SCAN's structures, differed from 113 full shells' barriers by a mean of 4%, and VASP's r²SCAN from 14 barriers by 1%. In cells four times as large, 9 barriers at charge +1 moved by a mean of 1.4%, and 3 other saddles weren't found again. Real films have rarer and deeper traps, and other defects, than a few small cells do.", "film_alone": {"atoms_in_a_cell": {"Ge": 52, "Se": 52}, "density_g_per_cm3": 4.72, "r²SCAN_permittivity_at_Γ_as_a_median_of_three_cells": {"static": 15.19, "optical": 8.98}, "gap_at_Γ_eV": {"r²SCAN": 0.98, "r²SCAN+rVV10": 0.97, "PBEsol": 0.78, "HSE06": 1.33, "DD-PBE0": 1.3}}, "definitions": "A cell's barrier is the highest top on the lowest chain of hops found that takes the guest from its lowest site to a site at least 10 Å away, and counts from the lowest site. The search, in r²SCAN, pulled the guest from the low sites in many directions, ran elastic bands between some of them, converged the saddles that mattered, and relaxed to both sides of each. The other methods were run only at the first site and r²SCAN's one or two highest tops, so they can miss their own highest. It's that atom's own barrier, with no field and no other defect. The charge is the whole cell's, and the barrier has no correction for its images. The film's strain energy is that of its atoms as they stand, with the guest taken away, over the untouched film. Its lasting change compares the last site with the first, each emptied and relaxed. Two of the film's atoms count as bonded up to 0.33 Å over their covalent radii's sum, unless both are Si, Ge, B or P and they share two or more N, O or C neighbours. A bond is listed as broken or made only if their distance also changes by over 0.5 Å, and a metal's contacts with metals, Si or Ge aren't listed.", "this_charge's_mean_energy_over_the_stablest_at_mid-gap_eV": {"r²SCAN": 0.0, "HSE06": 0.0}, "mean_barrier_eV": {"r²SCAN": 1.57, "r²SCAN+rVV10": 1.53, "PBEsol": 1.19, "HSE06": 1.63, "DD-PBE0": 1.38}, "methods_spread_percent_of_r²SCAN's": 28, "methods_agree_on_the_cells'_order": false, "rates": {"about": "log₁₀ of the rate a second of such a move, from each method's mean barrier, with an assumed prefactor of 10¹³ a second, no field, and the film and the charge unchanged. An error of 0.2 eV is 1.5 powers of ten at 400 °C.", "100 °C": {"r²SCAN": -8.2, "r²SCAN+rVV10": -7.7, "PBEsol": -3.1, "HSE06": -9.0, "DD-PBE0": -5.6, "r²SCAN's_slowest_and_fastest_cells": [-9.1, -7.3]}, "400 °C": {"r²SCAN": 1.2, "r²SCAN+rVV10": 1.5, "PBEsol": 4.1, "HSE06": 0.8, "DD-PBE0": 2.7, "r²SCAN's_slowest_and_fastest_cells": [0.8, 1.8]}}, "by_cell": {"cell 1": {"search": "185 pulls and 5 bands met 139 sites and 19 converged saddles, in 10,423 force calls, of which the last 3,884 gained little or nothing.", "barrier_eV": {"r²SCAN": 1.64, "r²SCAN+rVV10": 1.57, "PBEsol": 1.05, "HSE06": 1.76, "DD-PBE0": 1.36}, "r²SCAN": {"lowest_site": {"film's_bonds_changed": {"broken": {"Ge–Se": 3}, "made": {"Ge–Ge": 2}}, "neighbours_Å": "Se 2.47, Se 2.51, Ge 2.55, Se 2.55", "guest's_Bader_charge_e": 1.04, "cell's_moment_μB": 5.0, "guest's_Hirshfeld_moment_μB": 4.42, "film's_strain_energy_eV": 1.48, "atoms_within_3.6_Å_of_the_guest_xyz": "Se -0.17 0.46 -2.42; Se 0.38 1.90 1.60; Ge -1.20 -1.60 1.58; Se 1.82 -1.65 0.69"}, "highest_top": {"distance_from_the_lowest_site_Å": 6.3, "film's_bonds_changed_since_then": {"broken": {"Ge–Ge": 2, "Ge–Se": 2}, "made": {"Ge–Se": 4}}, "neighbours_Å": "Se 2.48, Se 2.55, Se 2.59, Ge 2.69, Se 2.75", "guest's_Bader_charge_e": 1.11, "cell's_moment_μB": 5.0, "guest's_Hirshfeld_moment_μB": 4.36, "film's_strain_energy_eV": 2.73, "atoms_within_3.6_Å_of_the_guest_xyz": "Se -2.21 1.02 0.45; Se 2.21 -1.09 -0.69; Se -0.10 -1.38 2.19; Ge 0.66 2.18 -1.43; Se 1.41 2.11 1.07; Se -1.82 -1.18 -2.47; Ge 2.24 -0.59 2.67"}, "hops": [{"top_eV": 1.45, "neighbours_at_the_top_Å": "Se 2.43, Se 2.44, Ge 2.51, Se 2.64, Ge 2.80, Ge 3.05", "next_site_eV": -0.01, "neighbours_there_Å": "Se 2.45, Se 2.51, Ge 2.53, Se 2.54", "guest_moves_Å": 0.3, "film's_largest_move_Å": 1.3, "lesser_sites_passed": 2}, {"top_eV": 1.62, "neighbours_at_the_top_Å": "Se 2.49, Ge 2.50, Se 2.55, Ge 2.57, Ge 3.08", "next_site_eV": 1.06, "neighbours_there_Å": "Ge 2.53, Se 2.55, Se 2.56, Ge 2.59, Se 2.65, Ge 2.93", "guest_moves_Å": 5.2, "film's_largest_move_Å": 0.6, "lesser_sites_passed": 1}, {"top_eV": 1.38, "neighbours_at_the_top_Å": "Ge 2.57, Se 2.59, Se 2.61, Se 2.62, Ge 2.66, Ge 2.96", "next_site_eV": 0.7, "neighbours_there_Å": "Se 2.55, Se 2.58, Ge 2.58, Se 2.63, Ge 2.69, Ge 2.95", "guest_moves_Å": 0.2, "film's_largest_move_Å": 1.2, "lesser_sites_passed": 1}, {"top_eV": 1.62, "neighbours_at_the_top_Å": "Se 2.47, Se 2.48, Se 2.48, Ge 2.62, Ge 2.85, Se 3.18", "next_site_eV": 1.44, "neighbours_there_Å": "Se 2.46, Se 2.50, Se 2.55, Se 2.62, Ge 2.82, Ge 2.88", "guest_moves_Å": 3.2, "film's_largest_move_Å": 0.6, "lesser_sites_passed": 1}, {"top_eV": 1.64, "neighbours_at_the_top_Å": "Se 2.48, Se 2.55, Se 2.59, Ge 2.69, Se 2.75", "next_site_eV": 0.46, "neighbours_there_Å": "Se 2.62, Se 2.64, Se 2.67, Se 2.67, Ge 2.73, Se 2.85", "guest_moves_Å": 2.9, "film's_largest_move_Å": 1.0}, {"top_eV": 1.46, "neighbours_at_the_top_Å": "Se 2.48, Se 2.50, Se 2.57, Ge 2.58, Se 3.08", "next_site_eV": 1.06, "neighbours_there_Å": "Se 2.55, Se 2.57, Se 2.62, Se 2.73, Ge 2.85, Ge 2.87", "guest_moves_Å": 3.8, "film's_largest_move_Å": 0.6, "lesser_sites_passed": 1}], "film's_bonds_changed_at_the_end": {"broken": {"Ge–Ge": 2, "Ge–Se": 2}, "made": {"Ge–Se": 5}}, "lasting_change_in_the_film_eV": -0.11}}, "cell 2": {"search": "162 pulls and 10 bands met 118 sites and 25 converged saddles, in 8,737 force calls, of which the last 4,064 gained little or nothing.", "barrier_eV": {"r²SCAN": 1.5, "r²SCAN+rVV10": 1.5, "PBEsol": 1.33, "HSE06": 1.49, "DD-PBE0": 1.4}, "r²SCAN": {"lowest_site": {"film's_bonds_changed": {"broken": {"Ge–Ge": 2, "Ge–Se": 4}, "made": {"Ge–Se": 5, "Ge–Ge": 1}}, "neighbours_Å": "Se 2.56, Se 2.56, Se 2.60, Se 2.60, Ge 2.71", "guest's_Bader_charge_e": 1.09, "cell's_moment_μB": 5.0, "guest's_Hirshfeld_moment_μB": 4.36, "film's_strain_energy_eV": 1.23, "atoms_within_3.6_Å_of_the_guest_xyz": "Se -0.76 1.51 -1.92; Se 1.89 -0.31 1.71; Se -1.27 -2.19 -0.57; Se -1.78 0.68 1.77; Ge 2.30 -0.11 -1.42; Ge -2.47 -1.61 1.41"}, "highest_top": {"distance_from_the_lowest_site_Å": 3.6, "film's_bonds_changed_since_then": {"broken": {"Ge–Se": 1}, "made": {"Ge–Se": 1}}, "neighbours_Å": "Se 2.42, Se 2.50, Se 2.53, Se 3.10", "guest's_Bader_charge_e": 1.11, "cell's_moment_μB": 5.0, "guest's_Hirshfeld_moment_μB": 4.47, "film's_strain_energy_eV": 1.29, "atoms_within_3.6_Å_of_the_guest_xyz": "Se 1.38 -1.84 -0.77; Se -2.41 0.64 -0.08; Se 1.97 1.35 0.84; Se 0.23 2.12 -2.24; Ge 0.71 3.20 0.00; Ge -1.75 2.91 0.54; Se -0.05 -2.09 2.85"}, "hops": [{"top_eV": 1.5, "neighbours_at_the_top_Å": "Se 2.42, Se 2.50, Se 2.53, Se 3.10", "next_site_eV": 0.81, "neighbours_there_Å": "Se 2.57, Se 2.58, Se 2.69, Se 2.72, Se 2.79", "guest_moves_Å": 5.1, "film's_largest_move_Å": 1.3, "lesser_sites_passed": 9}, {"top_eV": 1.06, "top_is": "a site with next to no barrier beside it", "neighbours_at_the_top_Å": "Se 2.54, Se 2.54, Se 2.65, Se 2.70, Ge 2.82, Ge 3.04", "next_site_eV": 0.56, "neighbours_there_Å": "Se 2.53, Se 2.58, Se 2.74, Se 2.76, Se 2.76, Ge 2.97", "guest_moves_Å": 0.2, "film's_largest_move_Å": 2.3, "lesser_sites_passed": 2}, {"top_eV": 0.91, "neighbours_at_the_top_Å": "Se 2.50, Se 2.52, Ge 2.63", "next_site_eV": 0.57, "neighbours_there_Å": "Se 2.53, Se 2.57, Ge 2.58, Se 2.61, Ge 3.03", "guest_moves_Å": 3.2, "film's_largest_move_Å": 0.8, "lesser_sites_passed": 1}, {"top_eV": 1.04, "neighbours_at_the_top_Å": "Se 2.53, Se 2.56, Ge 2.56, Se 2.90", "next_site_eV": 0.84, "neighbours_there_Å": "Se 2.62, Se 2.63, Se 2.67, Ge 2.73, Se 2.77", "guest_moves_Å": 3.6, "film's_largest_move_Å": 0.5, "lesser_sites_passed": 1}], "film's_bonds_changed_at_the_end": {"broken": {"Ge–Se": 4}, "made": {"Ge–Se": 4, "Ge–Ge": 1}}, "lasting_change_in_the_film_eV": 0.31}}}, "run_times": ["further relaxations at one charge, in r²SCAN at the searches' cutoff, in our DFT code, 2 runs (105 atoms): 238 to 240 s each on one H100.", "a stretch of the search for hops, in r²SCAN at the searches' cutoff, in our DFT code, 2 runs (105 atoms): 2,144 to 2,775 s each on one H100.", "single points in r²SCAN, with the search for lower states, in our DFT code, 8 runs (104 to 105 atoms): 172 to 2,722 s each on 8 vCPUs (AMD EPYC 9755).", "single points in r²SCAN, then r²SCAN+rVV10, then PBEsol, with the search for lower states, in our DFT code, 5 runs (105 atoms): 692 to 940 s each on 8 vCPUs (AMD EPYC 9755).", "single points in HSE06, then DD-PBE0, with the search for lower states, in our DFT code, 5 runs (105 atoms): 39 to 52 s each on one H100.", "relaxations of the film with the guest taken out, in r²SCAN at the searches' cutoff, in our DFT code, 2 runs (104 atoms): 737 to 940 s each on 4 vCPUs (AMD EPYC 9755).", "bands that could complete a lower chain, in r²SCAN at the searches' cutoff, in our DFT code (105 atoms): 47 s on one H100."]}